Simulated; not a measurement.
{"formula": "Ni2CoTe2", "space_group": "Ibam", "property": "Bader charges", "method": {"name": "r²SCAN, with Bader's analysis of the density", "program": "our DFT code", "known_error": "In our tests on over 100 crystals, our DFT code's and VASP's mean charges of an element differed by 0.01 e in the median, and by about 0.3 e at most, in perchlorates, where our DFT code's match a calculation with all the electrons."}, "notes": ["A Bader charge is not an oxidation state: in a salt it's usually smaller, and in an alloy it also counts how the atoms share the space.", "Our own script averages the atoms' charges, and gives any maximum of the density on a bond between two like atoms of a non-metal or metalloid to those atoms.", "Electrons between the atoms, as in an electride, count as an atom's unless the density has a maximum there.", "The values leave out spin–orbit coupling."], "values": {"mean_charges_e": {"Ni": 0.09, "Co": -0.02, "Te": -0.08}, "mean_basin_volumes_Å3": {"Ni": 12.6, "Co": 11.4, "Te": 22.1}}, "structure": {"cell": {"a": 5.989, "b": 10.437, "c": 5.179}, "sites": [["Ni", "8j", 0.1532, 0.3934, 0], ["Co", "4a", 0, 0, 0.25], ["Te", "8j", 0.2436, 0.1432, 0]], "relaxed_in": "r²SCAN", "starting_structure": "a calculated one from the Alexandria database"}, "ground_state": {"method": "r²SCAN", "program": "our DFT code", "energy_above_hull_meV_per_atom": 145, "magnetic_order": "none"}, "run_times": {"this_property": ["Our DFT code, r²SCAN single point with Bader charges (10 atoms, 600 k-points): 94 s on 4 vCPUs (Intel Xeon)."]}}